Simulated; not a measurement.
{"formula": "C14H16CoO9", "space_group": "P-1", "property": "orbital make-up of the electronic states", "method": {"name": "r²SCAN+rVV10, with Löwdin's projections of the states", "program": "our DFT code", "known_error": "In our tests on 61 crystals, our DFT code and VASP agreed within 0.05 eV on a centre and 1 point on a share nine times in ten, but another choice of orbitals often changes a share by 10 to 60% of itself, and typically moves a centre by 0.1 eV, or by 0.3 for an early metal's d and 0.7 for a metal's p."}, "notes": ["Our DFT code projects the states on free atoms' orbitals, made orthogonal by Löwdin's method, and our own script averages over energy, so counts and shares are approximate.", "A shell's centre is the mean energy of the middle 80% of its filled states, over all its element's atoms, and its marks are the means around their 10% and 90% points. Its count includes its share of the bonds, so a formally empty shell has one too.", "Energies are from the valence-band top, and states are counted down to −12 eV. A shell may have gaps between its marks, so its centre is a mean and needn't be a level. Weight in a distant band can pull a mark far out, and the centre too.", "The shares of the highest filled and the lowest empty state are means over any states that are degenerate with them. Those within 0.3 eV can differ, since a flatter band nearby can outweigh that state.", "The rest of the states lies in shells that aren't named, such as most elements' outer s, or in no orbital, as between the atoms. Most metals' empty p shells aren't projected on, so their neighbours' counts and shares take in part of that weight.", "The remaining notes are on the crystal's structure and ground state.", "Without a U, the gap in r²SCAN+rVV10 of a compound with moments on an open d shell can be several times too narrow.", "r²SCAN+rVV10 can choose the wrong magnetic order, or give one to a crystal that really has none."], "caution": "Some of these results are doubtful; see the notes after them.", "structure": {"cell": {"a": 4.647, "b": 5.56, "c": 26.436, "alpha": 89.32, "beta": 90.49, "gamma": 85.87}, "sites": [["Co", "1a", 0, 0, 0], ["Co", "1f", 0.5, 0, 0.5], ["H", "2i", 0.049, 0.5333, 0.6384], ["H", "2i", 0.0461, 0.2955, 0.5056], ["H", "2i", 0.0502, 0.8673, 0.875], ["H", "2i", 0.0641, 0.4157, 0.2764], ["H", "2i", 0.0588, 0.1761, 0.8064], ["H", "2i", 0.0689, 0.9391, 0.4331], ["H", "2i", 0.1808, 0.5402, 0.9644], ["H", "2i", 0.2782, 0.379, 0.4652], ["H", "2i", 0.2006, 0.6351, 0.0967], ["H", "2i", 0.2497, 0.5464, 0.1952], ["H", "2i", 0.3088, 0.6801, 0.6747], ["H", "2i", 0.2722, 0.3231, 0.7279], ["H", "2i", 0.3148, 0.7213, 0.4288], ["H", "2i", 0.385, 0.737, 0.3426], ["H", "2i", 0.3765, 0.8104, 0.1419], ["H", "2i", 0.4114, 0.7311, 0.9686], ["C", "2i", 0.1656, 0.6976, 0.6416], ["C", "2i", 0.2051, 0.0818, 0.3138], ["C", "2i", 0.2024, 0.8484, 0.8442], ["C", "2i", 0.2075, 0.2538, 0.2759], ["C", "2i", 0.2079, 0.0168, 0.8062], ["C", "2i", 0.3486, 0.721, 0.5949], ["C", "2i", 0.3927, 0.8703, 0.3124], ["C", "2i", 0.4023, 0.6441, 0.8439], ["C", "2i", 0.4, 0.2208, 0.235], ["C", "2i", 0.4032, 0.3908, 0.1948], ["C", "2i", 0.4059, 0.9893, 0.766], ["C", "2i", 0.4084, 0.7007, 0.108], ["C", "2i", 0.4175, 0.1619, 0.7266], ["C", "2i", 0.485, 0.1353, 0.9329], ["O", "2i", 0.0304, 0.0966, 0.3547], ["O", "2i", 0.2339, 0.6784, 0.9837], ["O", "2i", 0.2348, 0.1849, 0.9495], ["O", "2i", 0.2495, 0.3187, 0.5001], ["O", "2i", 0.2183, 0.8375, 0.4515], ["O", "2i", 0.2695, 0.8834, 0.5628], ["O", "2i", 0.3475, 0.0439, 0.0535], ["O", "2i", 0.379, 0.492, 0.884], ["O", "2i", 0.4336, 0.4247, 0.4083]], "relaxed_in": "r²SCAN+rVV10", "starting_structure": "a measured one from the Crystallography Open Database"}, "values": {"filled_shells": {"Co 3d": {"electrons_per_atom": 7.2, "centre_eV": -1.97, "lower_mark_eV": -5.3, "upper_mark_eV": -0.2}, "H 1s": {"electrons_per_atom": 0.6, "centre_eV": -7.29, "lower_mark_eV": -10.3, "upper_mark_eV": -3.9}, "C 2p": {"electrons_per_atom": 2.6, "centre_eV": -6.05, "lower_mark_eV": -10.2, "upper_mark_eV": -1.9}, "O 2p": {"electrons_per_atom": 4.7, "centre_eV": -5.42, "lower_mark_eV": -9.5, "upper_mark_eV": -2.4}}, "shares_within_0.3_eV_of_the_valence_band_top_percent": {"Co 3d": 93, "O 2p": 6, "the rest": 1}, "shares_within_0.3_eV_of_the_conduction_band_bottom_percent": {"Co 3d": 93, "O 2p": 4, "C 2p": 2, "H 1s": 1, "the rest": 1}, "shares_of_the_highest_filled_state_percent": {"Co 3d": 91, "O 2p": 8, "the rest": 1}, "shares_of_the_lowest_empty_state_percent": {"Co 3d": 92, "O 2p": 4, "C 2p": 3, "the rest": 1}}, "ground_state": {"method": "r²SCAN+rVV10", "program": "our DFT code", "energy_above_hull_meV_per_atom": 166, "magnetic_order": "antiferromagnetic", "kind_of_order_is_decided_in_this_method": false}, "notes_on_the_results": {"notes": ["What a shell has below the lowest energy that is counted, as in the 2s bands of N, O and F, is left out, so its count can be short. That limit may run through a band here, so the marks and centres of H 1s and C 2p may depend on it.", "The remaining notes are on the crystal's structure and ground state.", "Its volume ends 5% smaller than in the measured structure from which it began. The calculation leaves out thermal and zero-point expansion."]}, "run_times": {"this_property": ["Our DFT code, r²SCAN+rVV10 single point with density of states (160 atoms, 45 k-points, 180-point k-mesh for the density of states, spin-polarised): 61 min on 16 vCPUs (AMD EPYC)."]}}